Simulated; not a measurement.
{"formula": "Ba3GeSe4", "space_group": "Pmn2_1", "property": "orbital make-up of the electronic states", "method": {"name": "r²SCAN+rVV10, with Löwdin's projections of the states", "program": "our DFT code", "known_error": "In our tests on 61 crystals, our DFT code and VASP agreed within 0.05 eV on a centre and 1 point on a share nine times in ten, but another choice of orbitals often changes a share by 10 to 60% of itself, and typically moves a centre by 0.1 eV, or by 0.3 for an early metal's d and 0.7 for a metal's p."}, "notes": ["Our DFT code projects the states on free atoms' orbitals, made orthogonal by Löwdin's method, and our own script averages over energy, so counts and shares are approximate.", "A shell's centre is the mean energy of the middle 80% of its filled states, over all its element's atoms, and its marks are the means around their 10% and 90% points. Its count includes its share of the bonds, so a formally empty shell has one too.", "Energies are from the valence-band top, and states are counted down to −17 eV. A shell may have gaps between its marks, so its centre is a mean and needn't be a level. Weight in a distant band can pull a mark far out, and the centre too.", "The shares of the highest filled and the lowest empty state are means over any states that are degenerate with them. Those within 0.3 eV can differ, since a flatter band nearby can outweigh that state.", "The rest of the states lies in shells that aren't named, such as most elements' outer s, or in no orbital, as between the atoms. Most metals' empty p shells aren't projected on, so their neighbours' counts and shares take in part of that weight.", "The empty d shell of Ba is projected on for the shares, and not for the counts.", "The d shell of Ba is wide enough to take in part of the neighbours' states, so its weight in the filled states can be too high.", "These states are calculated without spin–orbit coupling, which would split Ba 5p and Se 4p.", "The remaining notes are on the crystal's structure and ground state.", "The gap in r²SCAN+rVV10 is typically 20 to 30% too narrow, by our tests."], "values": {"filled_shells": {"Ba 5p": {"electrons_per_atom": 6.0, "centre_eV": -12.25, "lower_mark_eV": -12.9, "upper_mark_eV": -11.2}, "Ge 4s": {"electrons_per_atom": 1.8, "centre_eV": -6.25, "lower_mark_eV": -10.2, "upper_mark_eV": -0.4}, "Ge 4p": {"electrons_per_atom": 2.0, "centre_eV": null, "lower_mark_eV": null, "upper_mark_eV": -0.6}, "Se 4p": {"electrons_per_atom": 5.2, "centre_eV": -1.34, "lower_mark_eV": -3.0, "upper_mark_eV": -0.5}}, "shares_within_0.3_eV_of_the_valence_band_top_percent": {"Se 4p": 63, "Ge 4s": 15, "Ge 4p": 10, "Ba 5d": 9, "the rest": 3}, "shares_within_0.3_eV_of_the_conduction_band_bottom_percent": {"Ba 5d": 49, "Ge 4p": 31, "Se 4p": 8, "Ge 4s": 3, "the rest": 9}, "shares_of_the_highest_filled_state_percent": {"Se 4p": 48, "Ge 4s": 24, "Ba 5d": 13, "Ge 4p": 13, "the rest": 2}, "shares_of_the_lowest_empty_state_percent": {"Ge 4p": 48, "Ba 5d": 28, "Se 4p": 8, "Ge 4s": 4, "the rest": 11}}, "structure": {"cell": {"a": 12.84, "b": 6.528, "c": 6.527}, "sites": [["Ba", "2a", 0, 0.2437, 0], ["Ba", "4b", 0.25, 0.2484, 0.4942], ["Ge", "2a", 0, 0.7837, 0.4587], ["Se", "2a", 0, 0.1672, 0.4966], ["Se", "2a", 0, 0.7482, 0.0749], ["Se", "4b", 0.244, 0.7489, 0.4927]], "relaxed_in": "r²SCAN+rVV10", "starting_structure": "a calculated one from the Alexandria database"}, "ground_state": {"method": "r²SCAN+rVV10", "program": "our DFT code", "energy_above_hull_meV_per_atom": 90, "magnetic_order": "none"}, "notes_on_the_results": {"notes": ["Part of Ge 4p lies far down, among the s bands, which pull its lower mark down to −9.8 eV, and can pull its centre too, which comes out at −2.72 eV, so neither is given as a value.", "The highest energy at which Ba 5p holds most of the states is −11.75 eV, with no empty range between that and the next filled states."]}, "run_times": {"this_property": ["Our DFT code, r²SCAN+rVV10 single point with density of states, 2 runs (16 atoms, 48 k-points, 405-point k-mesh for the density of states): 91 s to 2.0 min each on 16 vCPUs.", "Of these, the runs added for the analysis of the shells (methods run: r²SCAN+rVV10) used 32 vCPU-minutes.", "Of these, the runs added for the analysis of the band edges (methods run: r²SCAN+rVV10) used 24 vCPU-minutes.", "A calculation may also rest on runs that weren't added for it."]}}